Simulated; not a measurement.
{"formula": "Mg5Se4S", "space_group": "Immm", "property": "point defect", "of": {"defect": "Al on Mg's site", "site": ["Mg", "2a", 0, 0, 0]}, "method": {"name": "HSE06 supercell at one k-point, with the atoms held where r²SCAN left them after a search in PBEsol, and corrected for its size", "program": "VASP 6.6.1, with our DFT code for the band gap and the permittivities, and pydefect 0.10.1 for the correction"}, "notes": ["Only the nearest neighbours are listed, so longer bonds may be left out.", "The remaining notes are on the crystal's structure and ground state.", "The gap in r²SCAN is typically 20 to 30% too narrow, by our tests."], "caution": "Some of these results are doubtful; see the notes after them.", "values": {"host_band_gap_eV": 2.69, "stable_charges": null, "transition_levels": [{"charges": "+1/-1", "above_valence_band_eV": null, "below_conduction_band_eV": null}]}, "structure": {"cell": {"a": 3.83, "b": 5.422, "c": 19.167}, "sites": [["Mg", "2a", 0, 0, 0], ["Mg", "4i", 0, 0, 0.2016], ["Mg", "4i", 0, 0, 0.4055], ["Se", "4j", 0.5, 0, 0.0991], ["Se", "4j", 0.5, 0, 0.302], ["S", "2d", 0.5, 0, 0.5]], "relaxed_in": "r²SCAN", "starting_structure": "a calculated one from the Alexandria database"}, "ground_state": {"method": "r²SCAN", "program": "our DFT code", "energy_above_hull_meV_per_atom": 17, "magnetic_order": "none"}, "notes_on_the_results": {"notes": ["Charges from +1 to −1 were calculated, in a supercell of 60 atoms whose images lie 11.5 Å apart. There, at one mean-value k-point, away from Γ, VASP relaxed 13 defect structures with PBEsol, and then, with r²SCAN, the best at each charge that the defect held. A relaxation stops, often at its first step in the second functional, once it is predicted to gain under 4 meV more in the first or 8 meV in the second, and that gain is counted. One that runs out of steps may have up to 50 meV left. The size correction (after Kumagai and Oba) uses a static permittivity of 16.7 to 18.6 by axis. Of three sites it is on the one that is lowest at a charge of +1, by 0.00 and 0.06 eV in PBEsol. Its other charges were started only there, and on another site its levels may differ.", "VASP then ran HSE06 on four of the defect's structures and on the perfect cell, with the atoms held. Those are the states that were stable in r²SCAN or might become so, and the hybrid hasn't tested any other charge. The valence-band top is the perfect cell's highest level, moved by r²SCAN's step from its k-point to the true top, and the gap of 2.7 eV is HSE06's by our DFT code.", "As the Fermi level rises through the gap, the defect's charge seems to go from +1 to −1. (+1/−1) isn't settled: at a charge of 0, the study in r²SCAN, with self-interaction taken out, traps its electron, and the hybrid binds it less than that study does, and by under 0.6 eV if at all, on a structure from that study. Whatever that state's energy, the charges +1 and −1 cross 2.55 eV above the valence-band top and 0.14 eV below the conduction-band bottom, so the donor level is at least that deep. The charge of −1 may not be stable at all, since the state at a charge of 0 may lie lower.", "Counting from the valence-band top, the study from r²SCAN's energies, in the same gap, has (+1/0) at 2.21 eV. That study's energy at a charge of 0 isn't plain r²SCAN's, whose self-interaction tends to spread a carrier. The trapped electron's energy is taken from its orbital, as calculated in the same structure without that carrier. Not all of that study's levels are settled.", "At a charge of +1, it has 2 S at 2.50 Å and 4 Se at 2.59 Å, where Mg had 4 Se at 2.70 Å and 2 S at 2.71 Å. At a charge of −1, it has 4 Se at 2.80 Å and 2 S at 2.83 Å, where Mg had 4 Se at 2.70 Å and 2 S at 2.71 Å.", "With self-interaction taken out, the study in r²SCAN traps an electron 0.48 eV from the conduction-band bottom, at a charge of 0. Methods can differ by half an eV or more on such a carrier, even on one structure.", "These further numbers aren't settled. A state at a charge of 0 isn't counted, since a carrier is bound less than in r²SCAN with its self-interaction taken out. If it is counted, then by HSE06's own states, at +1, 0 and −1, the metastable (+1/0) lies 0.13 eV below the conduction-band bottom.", "No starting structure put a second electron into the first one's distortion, so a state with two may lie lower than any here, which would deepen its level or add one.", "HSE06 often makes so wide a gap too narrow, by a few tenths of an eV or, in the widest, by over 2 eV, so levels may lie further from one edge or both than is given, and one just inside the true gap may be missed."], "on_the_method": {"known_error": "Twenty donors' levels were 0.13 eV from measured ones on average, but the eight deeper than 0.1 eV were 0.3 off and the worst 1.2."}}, "run_times": {"this_property": ["Our DFT code, r²SCAN single point (10 atoms, 48 k-points): 8 s on 4 vCPUs (AMD EPYC).", "Our DFT code, HSE06 single point with band energies (10 atoms, 64 k-points, bands at 1 k-point): 61 s on 16 vCPUs (AMD EPYC).", "Our DFT code, r²SCAN single point with band energies (10 atoms, 144 k-points, bands at 4 k-points): 11 s on 4 vCPUs (AMD EPYC).", "Our DFT code, r²SCAN DFPT Γ-point phonons, permittivity and Born charges with their ground state (10 atoms, 80 k-points, further k-points of its own for the field's response): 34 s on 16 vCPUs (AMD EPYC).", "pydefect, finite-size charge corrections, 22 runs: 2 to 3 s each on 4 vCPUs, summing to 54 s.", "Its runs, timed or not, include those on the perfect crystal, and the semilocal search for the defect's structures."]}}